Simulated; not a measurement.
{"formula": "LaGaO3", "space_group": "Pnma", "property": "Raman spectrum", "method": {"name": "harmonic modes at Γ, from force constants, Born charges and Raman tensors by perturbation theory in r²SCAN, with Placzek's formula for a powder's areas at 532 nm and 300 K, off resonance", "program": "The DFT code, with our own scripts for the modes, their symmetries and their areas", "known_error": "In our tests on 40 insulators, half of 110 measured Raman lines were met within 1.4%, and nine in ten within 7%; the line of largest area was the one that is measured strongest in 8 of 10 crystals (whose spectra we took from memory), and no efficiency was set against a measured one."}, "notes": ["Strongest means of largest area. Widths aren't calculated, and a narrow line may stand taller.", "Only a few kinds of bond are examined in naming a mode's motion, so it may also stretch others.", "The remaining notes are on the crystal's structure and ground state.", "The gap in r²SCAN is typically 20 to 30% too narrow, by our tests."], "structure": {"cell": {"a": 5.501, "b": 7.782, "c": 5.523}, "sites": [["La", "4c", 0.0203, 0.25, 0.4947], ["Ga", "4a", 0, 0, 0], ["O", "4c", -0.0086, 0.25, 0.9307], ["O", "8d", 0.2262, 0.5371, 0.7267]], "relaxed_in": "r²SCAN", "starting_structure": "a measured one from the Crystallography Open Database"}, "values": {"lines_allowed_by_symmetry": 24, "strongest_line_cm-1": 105, "strongest_line_percent_of_area": 28, "strongest_line_efficiency_1e-9_per_cm_per_sr": 110, "total_efficiency_1e-9_per_cm_per_sr": 380, "lines": [{"frequency_cm-1": 65, "symmetry": "Ag", "area_percent_of_strongest": 41, "kinetic_energy_and_motion": "La 75%, O 25%"}, {"frequency_cm-1": 104, "symmetry": "B2g", "area_percent_of_strongest": 4, "kinetic_energy_and_motion": "La 92%"}, {"frequency_cm-1": 105, "symmetry": "B1g", "area_percent_of_strongest": 100, "kinetic_energy_and_motion": "O 93%"}, {"frequency_cm-1": 124, "symmetry": "B2g", "area_percent_of_strongest": 50, "kinetic_energy_and_motion": "O 53%, La 47%"}, {"frequency_cm-1": 135, "symmetry": "Ag", "area_percent_of_strongest": 10, "kinetic_energy_and_motion": "La 64%, O 36%"}, {"frequency_cm-1": 140, "symmetry": "B3g", "area_percent_of_strongest": 6, "kinetic_energy_and_motion": "La 99%"}, {"frequency_cm-1": 149, "symmetry": "B2g", "area_percent_of_strongest": 37, "kinetic_energy_and_motion": "La 58%, O 42%"}, {"frequency_cm-1": 174, "symmetry": "Ag", "area_percent_of_strongest": 17, "kinetic_energy_and_motion": "La 58%, O 42%"}, {"frequency_cm-1": 176, "symmetry": "B1g", "area_percent_of_strongest": 2, "kinetic_energy_and_motion": "La 84%, O 16%"}, {"frequency_cm-1": 262, "symmetry": "Ag", "area_percent_of_strongest": 20, "kinetic_energy_and_motion": "O 99%"}, {"frequency_cm-1": 281, "symmetry": "Ag", "area_percent_of_strongest": 30, "kinetic_energy_and_motion": "O 99%"}, {"frequency_cm-1": 322, "symmetry": "B3g", "area_percent_of_strongest": 1, "kinetic_energy_and_motion": "O 99%"}, {"frequency_cm-1": 331, "symmetry": "B1g", "area_percent_of_strongest": 4, "kinetic_energy_and_motion": "O 94%"}, {"frequency_cm-1": 355, "symmetry": "B2g", "area_percent_of_strongest": 2, "kinetic_energy_and_motion": "O 99%"}, {"frequency_cm-1": 399, "symmetry": "B3g", "area_percent_of_strongest": 4, "kinetic_energy_and_motion": "O 100%; stretches Ga–O"}, {"frequency_cm-1": 399, "symmetry": "B1g", "area_percent_of_strongest": 2, "kinetic_energy_and_motion": "O 100%; stretches Ga–O"}, {"frequency_cm-1": 407, "symmetry": "Ag", "area_percent_of_strongest": 2, "kinetic_energy_and_motion": "O 100%; stretches Ga–O"}, {"frequency_cm-1": 408, "symmetry": "B2g", "area_percent_of_strongest": "<1", "kinetic_energy_and_motion": "O 99%"}, {"frequency_cm-1": 426, "symmetry": "B3g", "area_percent_of_strongest": 14, "kinetic_energy_and_motion": "O 100%"}, {"frequency_cm-1": 444, "symmetry": "Ag", "area_percent_of_strongest": 10, "kinetic_energy_and_motion": "O 100%"}, {"frequency_cm-1": 503, "symmetry": "B2g", "area_percent_of_strongest": "<1", "kinetic_energy_and_motion": "O 100%"}, {"frequency_cm-1": 618, "symmetry": "B1g", "area_percent_of_strongest": "<1", "kinetic_energy_and_motion": "O 98%; stretches Ga–O"}, {"frequency_cm-1": 682, "symmetry": "B2g", "area_percent_of_strongest": "<1", "kinetic_energy_and_motion": "O 100%; stretches Ga–O"}, {"frequency_cm-1": 708, "symmetry": "B3g", "area_percent_of_strongest": "<1", "kinetic_energy_and_motion": "O 100%; stretches Ga–O"}], "optical_modes_by_where_symmetry_allows_them": {"Raman": "7Ag + 5B1g + 7B2g + 5B3g", "infrared": "9B1u + 7B2u + 9B3u", "neither Raman nor infrared": "8Au"}, "mean_electronic_permittivity": 4.63}, "ground_state": {"method": "r²SCAN", "program": "dft", "energy_above_hull_meV_per_atom": 0, "magnetic_order": "none"}, "notes_on_the_results": {"notes": ["In the vibration at 105 cm⁻¹, with the largest move of an atom taken as 0.1 Å, the first-order changes of length include −0.09 to +0.09 Å for La–O (2.41 to 2.81 Å long, and changing most at 2.62).", "A separate calculation of its harmonic spectrum, by frozen waves, found no imaginary mode at its own wavevectors."]}, "run_times": {"this_property": ["r²SCAN DFPT Γ-point phonons, permittivity and Born charges with their ground state (20 atoms, 36 k-points, further k-points of its own for the field's response): 46 s on 16 vCPUs (AMD EPYC).", "r²SCAN DFPT Raman tensors and χ⁽²⁾ with their ground state (20 atoms, 18 k-points, 48-point k-mesh for the density and further k-points of its own for the field's response): 1.9 min on 16 vCPUs (AMD EPYC).", "Together these used 43 vCPU-minutes."]}}